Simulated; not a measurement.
{"material": "amorphous SiO₂/largely crystalline HfO₂ with an oxide layer of 50% La and 50% Mo", "family": "dipole layers between amorphous silica and largely crystalline hafnia", "design": {"dopant": "La", "codopant": "Mo", "share": 50}, "added_cations_1e14_per_cm2": {"La": 3.63, "Mo": 3.63}, "method": "Learned potentials made this structure. NEP89 quenched the two films, and PET-MAD relaxed them, and then, with every mass set to 25 u, melted the middle of the stack at 5000 K, held it at 3200 K for 4.5 ps, cooled it to 1400 K in 9 ps and then to 100 K, and relaxed it. r²SCAN at 500 eV (PAW, Γ point, dipole correction) then relaxed it for up to 12 steps, towards 0.12 eV/Å. Atoms tagged 0 stayed where the potentials put them, and those tagged 2 moved as one body. The undoped stacks' and crystalline oxides' values were calculated beforehand in the DFT code, with the same PAW files. A threshold shift is the vacuum step of a blank, which is the same stack with a layer of HfO₂, less this stack's.", "check_against_measurements": "This method missed its check: for six elements, differences between mean shifts were 0.32 V off, where 0.25 was allowed and predicting no change gives 0.44. That supports a large change's direction, and not its size. The other quantities are unchecked. No measured shift was compared for Mo.", "limits": "There is no silicon channel, gate metal or fixed charge, and the layer was put at the interface by hand. The potentials have no explicit long-range electrostatics. PET-MAD's energies favour large dipoles more than r²SCAN's do, so it probably exaggerates differences between layers. The slab's free faces can set its gap. The melt's height is fixed by an assumed volume for each oxide, which the added thickness mostly repeats.", "note": "This is one small glass. Its step scatters from glass to glass by 0.6 to 1.2 V, depending on the layer, so only the mean of many is a prediction. A state's shares are as the DFT code divides it among the atoms, and another division would give other shares.", "zero_of_the_shifts": "The blank only adds HfO₂ to HfO₂, which should shift nothing, yet its vacuum step lies 0.26 ± 0.05 V from that of the stack with no layer, for an unknown cause. So the zero of these shifts is unsure by about that much, and those from the blank were mostly more negative than the measured ones.", "threshold_shift_of_all_cells_V": {"mean": -0.446, "standard_error": 0.066, "cells": 127, "mean_from_the_stack_with_no_layer": -0.179}, "r2SCAN": {"vacuum_step_hafnia_less_silica_eV": -0.848, "slab_gap_eV": 2.825, "highest_filled_state_shares": {"O": 0.93, "Si": 0.0, "Hf": 0.05, "Mo": 0.0, "La": 0.01}, "lowest_empty_state_shares": {"O": 0.4, "Si": 0.0, "Hf": 0.03, "Mo": 0.54, "La": 0.02}, "threshold_shift_V": -0.976, "largest_force_left_eV_per_angstrom": 0.093, "dopants": {"La": {"effective_coordination_number": 5.95, "oxygen_bond_angstrom": 2.451, "share_of_its_oxygens_on_Si": 0.12, "share_of_its_oxygens_on_Hf": 0.58}, "Mo": {"effective_coordination_number": 3.9, "oxygen_bond_angstrom": 1.768, "share_of_its_oxygens_on_Si": 0.0, "share_of_its_oxygens_on_Hf": 0.44}}, "Si_O_Si_bridges": 47, "oxygens_on_one_Si": 2, "O_O_bonds": 0}, "structure_from_the_learned_potentials": {"cell_angstrom": [10.5, 10.5, 30.0], "elements": "O Si O O O O O O Si Si O O O Si O O O Si O O Si O O O Si Si O Si Si Si Si O O O O O O Si Si O Si O Si O O O O O Si Si O O O Si O O O Si O O Si O Si O O Si Si O O O O O Hf O O O Hf O O O O O O O O O Hf O Hf O O O O O O O Hf O O O O O Hf O Hf O O O Hf O Hf Hf Hf O O O Hf O Hf Hf O O O Hf Hf O Hf O Hf O O Hf O O O Hf O Hf Hf Hf O Hf O O O O Mo O O La O O O Mo Mo La La O O O O O O O Mo La O O O O", "tags": "11000011000111110101000110110001100010001001010111000100100101010110100021211122221122221212212211122111121222221212111121122122212211111212211111111111111111111111111111", "positions_angstrom": [[1.305, 6.145, 10.681], [0.752, 1.162, 9.143], [7.84, 9.416, 5.588], [8.157, 5.403, 7.377], [1.144, 0.239, 5.834], [3.814, 4.537, 5.575], [6.752, 8.746, 10.161], [6.803, 0.909, 9.618], [5.002, 1.686, 6.11], [2.759, 5.348, 6.538], [5.724, 2.92, 5.364], [4.604, 1.495, 12.076], [4.581, 10.189, 10.042], [4.435, 10.414, 11.656], [9.765, 4.628, 19.072], [6.501, 6.787, 12.008], [7.448, 3.324, 8.885], [10.415, 5.441, 10.939], [1.737, 1.59, 7.956], [2.938, 9.923, 12.184], [8.158, 5.497, 5.749], [0.932, 2.723, 5.636], [3.029, 6.828, 5.956], [9.359, 5.008, 9.758], [9.649, 8.278, 11.613], [9.995, 9.21, 8.64], [9.712, 8.499, 10.039], [1.154, 2.843, 11.485], [6.322, 9.556, 6.154], [4.019, 7.942, 6.572], [8.679, 4.283, 8.427], [5.44, 5.663, 9.858], [9.709, 6.651, 11.961], [1.177, 5.092, 6.436], [6.14, 9.698, 7.772], [0.122, 8.522, 5.592], [2.741, 3.226, 11.413], [4.744, 5.787, 8.434], [5.435, 4.437, 5.819], [9.903, 0.354, 8.69], [5.232, 5.849, 11.456], [5.652, 0.36, 5.493], [0.051, 3.935, 6.214], [5.093, 4.312, 12.08], [9.838, 3.474, 7.609], [5.014, 2.891, 9.937], [8.956, 8.503, 7.628], [1.498, 0.107, 10.152], [1.445, 10.444, 11.751], [6.2, 2.298, 9.005], [4.578, 7.365, 8.008], [5.369, 8.294, 5.74], [9.338, 4.465, 5.26], [6.708, 8.422, 11.766], [8.583, 6.984, 5.349], [2.973, 9.179, 6.481], [0.5, 2.477, 10.041], [1.333, 9.26, 6.438], [5.412, 1.902, 7.655], [3.962, 6.729, 11.75], [9.041, 8.372, 6.006], [5.567, 9.456, 12.333], [1.845, 1.586, 6.337], [8.248, 8.739, 12.282], [5.596, 4.886, 7.381], [4.361, 2.985, 11.409], [6.064, 9.974, 9.348], [3.397, 1.702, 5.927], [1.055, 1.42, 12.354], [3.217, 5.222, 8.12], [0.969, 8.95, 7.995], [6.674, 5.241, 5.12], [6.466, 7.742, 24.454], [0.755, 2.132, 19.714], [10.422, 6.003, 24.827], [4.014, 6.07, 21.172], [8.172, 5.892, 19.534], [5.421, 8.807, 16.797], [2.364, 9.499, 24.874], [5.169, 9.491, 24.823], [2.683, 4.244, 23.05], [10.463, 4.255, 22.864], [6.445, 9.419, 20.355], [9.337, 2.498, 21.285], [2.365, 5.994, 24.868], [7.939, 0.745, 23.063], [6.465, 0.742, 24.45], [7.611, 9.496, 24.88], [2.985, 6.06, 19.456], [10.47, 0.746, 22.867], [3.455, 3.519, 16.44], [10.415, 2.506, 24.818], [2.689, 0.744, 23.059], [4.062, 6.207, 16.887], [5.22, 7.736, 22.865], [7.941, 7.749, 23.069], [5.455, 7.68, 20.72], [6.7, 5.995, 21.033], [1.881, 0.23, 18.146], [5.212, 4.241, 22.858], [2.359, 2.498, 24.869], [3.998, 9.437, 21.263], [10.125, 0.696, 20.711], [9.154, 9.488, 21.287], [5.473, 0.765, 20.754], [10.471, 7.76, 22.874], [1.584, 7.461, 19.776], [7.935, 4.25, 23.057], [3.803, 5.993, 23.341], [7.606, 2.496, 24.869], [9.053, 5.999, 23.353], [1.215, 4.248, 24.447], [10.016, 4.363, 17.039], [5.218, 0.738, 22.862], [4.105, 0.548, 19.292], [5.168, 5.987, 24.819], [2.795, 9.463, 19.544], [9.094, 7.693, 19.248], [10.402, 7.948, 20.746], [6.042, 5.246, 17.557], [5.164, 2.494, 24.816], [6.496, 6.937, 18.689], [6.142, 6.07, 15.581], [1.221, 7.749, 24.457], [1.216, 0.748, 24.452], [8.924, 2.548, 17.224], [3.804, 9.495, 23.346], [7.611, 5.992, 24.878], [9.049, 2.499, 23.344], [4.475, 4.59, 18.946], [10.421, 9.507, 24.838], [3.799, 2.495, 23.339], [4.063, 2.565, 21.086], [6.58, 2.386, 21.053], [7.242, 0.621, 16.241], [0.118, 3.993, 20.727], [6.956, 4.231, 19.124], [6.461, 4.243, 24.446], [0.238, 1.124, 17.601], [9.057, 9.499, 23.358], [2.69, 7.747, 23.062], [5.642, 4.072, 20.769], [1.13, 9.788, 20.663], [9.57, 5.972, 21.193], [6.127, 3.27, 16.665], [2.45, 5.327, 14.504], [5.321, 7.779, 15.392], [9.938, 4.994, 15.199], [1.455, 5.412, 17.362], [7.494, 9.212, 18.26], [1.933, 4.504, 20.136], [0.269, 7.833, 14.398], [6.656, 8.318, 14.408], [2.803, 5.095, 16.198], [7.183, 1.983, 17.282], [2.096, 6.994, 12.76], [8.38, 6.4, 14.707], [9.383, 0.261, 18.831], [0.239, 4.121, 11.934], [0.44, 9.188, 12.168], [0.058, 0.004, 15.883], [4.06, 7.849, 19.21], [1.325, 8.195, 17.009], [8.153, 5.439, 17.208], [0.105, 8.69, 15.933], [2.945, 2.523, 18.868], [6.628, 1.181, 18.751], [8.973, 8.141, 16.422], [3.804, 7.9, 14.522], [0.929, 2.878, 17.076]]}, "structure_after_r2SCAN": {"cell_angstrom": [10.5, 10.5, 30.0], "elements": "O Si O O O O O O Si Si O O O Si O O O Si O O Si O O O Si Si O Si Si Si Si O O O O O O Si Si O Si O Si O O O O O Si Si O O O Si O O O Si O O Si O Si O O Si Si O O O O O Hf O O O Hf O O O O O O O O O Hf O Hf O O O O O O O Hf O O O O O Hf O Hf O O O Hf O Hf Hf Hf O O O Hf O Hf Hf O O O Hf Hf O Hf O Hf O O Hf O O O Hf O Hf Hf Hf O Hf O O O O Mo O O La O O O Mo Mo La La O O O O O O O Mo La O O O O", "tags": "11000011000111110101000110110001100010001001010111000100100101010110100021211122221122221212212211122111121222221212111121122122212211111212211111111111111111111111111111", "positions_angstrom": [[1.314, 6.135, 10.66], [0.754, 1.156, 9.148], [7.84, 9.416, 5.588], [8.157, 5.403, 7.377], [1.144, 0.239, 5.834], [3.814, 4.537, 5.575], [6.738, 8.732, 10.159], [6.811, 0.9, 9.613], [5.002, 1.686, 6.11], [2.759, 5.348, 6.538], [5.724, 2.92, 5.364], [4.627, 1.484, 12.085], [4.582, 10.186, 10.052], [4.435, 10.405, 11.672], [9.388, 4.324, 19.218], [6.46, 6.775, 11.991], [7.448, 3.324, 8.885], [10.42, 5.443, 10.913], [1.737, 1.59, 7.956], [2.935, 9.945, 12.194], [8.158, 5.497, 5.749], [0.932, 2.723, 5.636], [3.029, 6.828, 5.956], [9.355, 5.0, 9.749], [9.632, 8.275, 11.632], [9.995, 9.21, 8.64], [9.707, 8.542, 10.058], [1.152, 2.836, 11.481], [6.322, 9.556, 6.154], [4.019, 7.942, 6.572], [8.679, 4.283, 8.427], [5.377, 5.668, 9.88], [9.711, 6.646, 11.908], [1.177, 5.092, 6.436], [6.14, 9.698, 7.772], [0.122, 8.522, 5.592], [2.746, 3.197, 11.398], [4.744, 5.787, 8.434], [5.435, 4.437, 5.819], [9.903, 0.354, 8.69], [5.18, 5.834, 11.484], [5.652, 0.36, 5.493], [0.051, 3.935, 6.214], [5.096, 4.283, 12.09], [9.838, 3.474, 7.609], [5.024, 2.88, 9.94], [8.956, 8.503, 7.628], [1.488, 0.097, 10.159], [1.436, 10.439, 11.762], [6.206, 2.291, 9.006], [4.578, 7.365, 8.008], [5.369, 8.294, 5.74], [9.338, 4.465, 5.26], [6.693, 8.398, 11.764], [8.583, 6.984, 5.349], [2.973, 9.179, 6.481], [0.499, 2.475, 10.035], [1.333, 9.26, 6.438], [5.412, 1.902, 7.655], [3.899, 6.658, 11.867], [9.041, 8.372, 6.006], [5.565, 9.438, 12.347], [1.845, 1.586, 6.337], [8.219, 8.724, 12.287], [5.596, 4.886, 7.381], [4.367, 2.962, 11.41], [6.062, 9.969, 9.352], [3.397, 1.702, 5.927], [1.037, 1.418, 12.352], [3.217, 5.222, 8.12], [0.969, 8.95, 7.995], [6.674, 5.241, 5.12], [6.066, 7.406, 24.576], [0.376, 1.809, 19.844], [10.022, 5.668, 24.949], [3.61, 5.735, 21.281], [7.78, 5.57, 19.672], [5.176, 8.548, 16.889], [1.964, 9.164, 24.997], [4.769, 9.155, 24.946], [2.282, 3.909, 23.173], [10.063, 3.92, 22.986], [6.033, 9.093, 20.483], [8.946, 2.165, 21.407], [1.964, 5.658, 24.99], [7.538, 0.41, 23.185], [6.064, 0.407, 24.573], [7.21, 9.16, 25.002], [2.562, 5.729, 19.552], [10.069, 0.411, 22.989], [3.051, 3.303, 16.429], [10.014, 2.171, 24.94], [2.288, 0.409, 23.181], [3.726, 5.946, 16.981], [4.819, 7.401, 22.988], [7.541, 7.414, 23.192], [5.038, 7.355, 20.832], [6.297, 5.66, 21.158], [1.466, -0.102, 18.272], [4.812, 3.906, 22.98], [1.958, 2.163, 24.991], [3.585, 9.084, 21.38], [9.743, 0.37, 20.835], [8.758, 9.166, 21.402], [5.075, 0.464, 20.876], [10.071, 7.425, 22.997], [1.18, 7.138, 19.896], [7.535, 3.915, 23.18], [3.402, 5.658, 23.463], [7.205, 2.16, 24.991], [8.653, 5.664, 23.476], [0.814, 3.912, 24.569], [9.71, 4.064, 17.22], [4.818, 0.402, 22.985], [3.704, 0.216, 19.412], [4.767, 5.651, 24.941], [2.399, 9.13, 19.664], [8.712, 7.36, 19.378], [10.012, 7.627, 20.879], [5.663, 4.951, 17.658], [4.763, 2.159, 24.938], [6.114, 6.616, 18.816], [5.804, 5.845, 15.675], [0.82, 7.414, 24.579], [0.815, 0.413, 24.574], [8.572, 2.286, 17.391], [3.404, 9.159, 23.468], [7.21, 5.657, 25.0], [8.648, 2.164, 23.466], [4.077, 4.282, 19.033], [10.02, 9.172, 24.96], [3.399, 2.16, 23.462], [3.669, 2.23, 21.188], [6.174, 2.092, 21.197], [6.917, 0.368, 16.421], [-0.266, 3.66, 20.863], [6.567, 3.91, 19.221], [6.06, 3.908, 24.568], [-0.146, 0.824, 17.722], [8.657, 9.164, 23.48], [2.289, 7.412, 23.184], [5.232, 3.766, 20.887], [0.733, 9.45, 20.788], [9.164, 5.641, 21.327], [5.743, 2.964, 16.787], [2.108, 5.28, 14.61], [5.082, 7.576, 15.449], [9.722, 4.76, 15.396], [1.162, 5.124, 17.586], [7.149, 8.916, 18.416], [1.545, 4.172, 20.282], [-0.072, 7.652, 14.41], [6.446, 8.082, 14.487], [2.438, 4.898, 16.29], [6.824, 1.724, 17.466], [1.982, 6.927, 12.835], [8.098, 6.087, 14.926], [8.997, -0.043, 18.948], [0.249, 4.126, 11.92], [0.432, 9.181, 12.2], [-0.286, -0.256, 15.984], [3.655, 7.516, 19.311], [1.068, 7.903, 16.996], [7.789, 5.125, 17.294], [-0.203, 8.435, 15.99], [2.566, 2.211, 18.963], [6.242, 0.895, 18.92], [8.699, 7.838, 16.55], [3.566, 7.801, 14.588], [0.593, 2.575, 17.226]]}, "run_times": ["melt and quench of 2 cells with the learned potential PET-MAD, 64 runs (170 atoms): 2,538 to 6,444 s each on 4 vCPUs (AMD EPYC, Intel Xeon).", "r²SCAN relaxation, 128 runs (170 atoms): 143 to 1,009 s each on 16 vCPUs (AMD EPYC, Intel Xeon).", "HSE06 single point, 4 runs (170 atoms): 505 to 1,265 s each on 16 vCPUs (AMD EPYC, Intel Xeon)."]}